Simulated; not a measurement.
{"formula": "PbSO4", "space_group": "Pnma", "property": "relaxed structure and ground state", "method": {"name": "PBEsol", "program": "dft", "in_general": "The crystal is relaxed with density functional theory in a plane-wave PAW code, using PBEsol, a GGA functional, with spin. DFT starts from a learned potential's guess (PET-MAD or PET-OMat) where that lies near the starting structure, and from the starting structure too where the guess goes far. A few collinear magnetic orders are tried wherever a moment survives, and the relaxation keeps the starting symmetry unless such an order lowers it. All this is at 0 K, for perfectly ordered crystals, without zero-point energy, spin–orbit coupling, a Hubbard U or long-range dispersion forces.", "caveats": ["Spin–orbit coupling, which is left out, may narrow this gap. In our tests on 186 insulators with lead, pooled over methods from PBE and r²SCAN to hybrids and G₀W₀, it took 0.3 eV off the gap in the median, and up to 1.4."]}, "values": {"volume_Å3_per_atom": 13.19, "density_g_per_cm3": 6.36, "formation_energy_eV_per_atom": -1.522, "band_gap_eV": 4.07, "least_direct_gap_eV": 4.32, "magnetic_order": "none"}, "structure": {"cell": {"a": 8.426, "b": 5.395, "c": 6.962}, "sites": [["Pb", "4c", 0.191, 0.25, 0.1686], ["S", "4c", 0.0643, 0.25, 0.6825], ["O", "4c", 0.1962, 0.25, 0.5399], ["O", "4c", 0.4063, 0.25, 0.9075], ["O", "8d", 0.0812, 0.0243, 0.8076]], "relaxed_in": "PBEsol", "starting_structure": "a measured one from the Crystallography Open Database", "before_relaxation": {"space_group": "Pnma", "cell": {"a": 8.48, "b": 5.398, "c": 6.958}, "sites": [["Pb", "4c", 0.1878, 0.25, 0.1672], ["S", "4c", 0.0638, 0.25, 0.6837], ["O", "4c", 0.1928, 0.25, 0.5474], ["O", "4c", 0.4079, 0.25, 0.9047], ["O", "8d", 0.0809, 0.0253, 0.809]]}}, "measured": ["Measured at an unlisted temperature: a = 8.480 Å, b = 5.398 Å and c = 6.958 Å (Antao, American Mineralogist, 2012; COD 9015524). The relaxed volume is 0.6% smaller. In the measured cell, the relaxed fractional coordinates put every atom within 0.06 Å of its measured place."], "notes_on_the_results": {"notes": ["Relaxed PbSO₄: space group Pnma, 24 atoms in the primitive cell, 13.19 Å³ per atom, 6.36 g/cm³", "Neighbours: Pb has 10 O at 2.57 to 3.00 Å [2 more O at 3.27 Å]. S has 4 O (1 at 1.47, 1 at 1.49 and 2 at 1.50 Å). O1 has 1 S at 1.49 Å and 3 Pb (1 at 2.59 and 2 at 3.00 Å). O2 has 1 S at 1.47 Å and 1 Pb at 2.57 Å (S–O–Pb 160°). O3 has 1 S at 1.50 Å and 3 Pb (1 at 2.61, 1 at 2.73 and 1 at 2.94 Å).", "Formation energy: −1.522 eV per atom, from fcc Pb (space group Fm-3m), orthorhombic S₈ (space group Fddd) and O₂ molecules.", "Magnetism: no moments survive from a start with parallel spins.", "Band gap (PBEsol): 4.07 eV, indirect, from a point near k = (0, 0.25, 0) to the zone-boundary point k = (0, 0.5, 0.5). The least direct gap is 4.32 eV, at the zone-boundary point k = (0, 0.5, 0.5). Spin–orbit coupling, which is left out, may narrow this gap. In our tests on 186 insulators with lead, pooled over methods from PBE and r²SCAN to hybrids and G₀W₀, it took 0.3 eV off the gap in the median, and up to 1.4. Here k is in the reciprocal axes of the conventional cell."]}, "run_times": {"this_calculation": ["PBEsol single point (24 atoms, 36 k-points, spin-polarised): 16 s on 4 vCPUs (AMD EPYC).", "PBEsol relaxation (24 atoms, 36 k-points, 9 steps): 91 s on 4 vCPUs (Intel Xeon).", "PBEsol relaxation (24 atoms, 120 k-points, 2 steps): 17 s on 16 vCPUs (Intel Xeon).", "PBEsol single point with band energies (24 atoms, 36 k-points, bands at 57 k-points): 13 s on 16 vCPUs (Intel Xeon).", "PBEsol single point with band energies (24 atoms, 36 k-points, bands at 24 k-points): 21 s on 4 vCPUs (Intel Xeon).", "Together these used 17 vCPU-minutes."]}}